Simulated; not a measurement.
{"formula": "SrCu2", "space_group": "I4_1/amd", "property": "optical response and colour of a metal", "method": {"name": "r²SCAN", "program": "dft", "known_error": "In our tests on 21 metals, its reflectance near 633 nm missed the measured one by 4 percentage points in the median, but by 19 to 28 in copper, TiN and AuAl₂, and in an earlier test by 38 in VN."}, "notes": ["The spectrum is that of independent particles, without local fields or spin–orbit coupling. The free electrons' damping isn't calculated, but taken as 0.1 eV. The transitions between bands are smeared by 0.1 eV, and their lifetimes, which would smooth peaks and dips, are left out.", "A reflectance is a flat surface's at normal incidence, and the colour is that of its mirror reflection in daylight. They and ε are means over polarisations. The film is free-standing and has that mean ε, and the sunlight is AM1.5G. The sphere is far smaller than the wavelength, and a value for a range is a mean over photon energy. The dip is the lowest clear local minimum from 390 to 750 nm, and its place is only rough.", "r²SCAN puts the filled d bands of Cu too high, so any transitions from them begin too low, in a true metal by some tenths of an eV.", "The lowest plasmon is taken as the first energy at which ε₁ rises through zero with an ε₂ under 2, or under 5 if that zero is sharp. The strongest peak of energy loss can lie far higher."], "values": {"unscreened_plasma_energy_of_free_electrons_eV": 4.39, "least_unscreened_plasma_energy_over_polarisations_eV": 3.86, "polarisation_of_plasmon_and_onset": "along c", "lowest_plasmon_eV": 7.02, "interband_onset_eV": null, "reflectance_percent": {"450 nm": 53, "550 nm": 58, "633 nm": 56, "650 nm": 55}, "permittivity_at_633_nm": {"ε1": -4.8, "ε2": 15}, "dip_in_reflectance": {"wavelength_nm": 650, "reflectance_percent": 55}, "interband_ε2": {"0.5 eV": 47, "0.75 eV": 29, "1 eV": 26, "1.25 eV": 20, "1.5 eV": 16, "2 eV": 15, "3 eV": 6.8, "5 eV": 3.0}, "plasmonic_quality_−ε1/ε2_at_633_nm": 0.32, "colour_CIELAB": {"L*": 81, "a*": -2, "b*": 5, "C*": 5}, "sunlight_absorbed_by_an_opaque_piece_percent": 38, "daylight_through_a_10_nm_film_percent": 33, "width_of_hyperbolic_range_eV": 0.0, "absorption_of_a_small_sphere_in_water_um2_per_um3": {"400 to 700 nm": 28, "700 to 1350 nm": 6.1}, "mean_interband_ε2_from_800_to_2500_nm": 26}, "structure": {"origin_choice": 2, "cell": {"a": 4.249, "c": 14.618}, "sites": [["Sr", "4a", 0, 0.75, 0.125], ["Cu", "8e", 0, 0.25, 0.2917]], "relaxed_in": "r²SCAN", "starting_structure": "a calculated one from the Alexandria database"}, "ground_state": {"method": "r²SCAN", "program": "dft", "energy_above_hull_meV_per_atom": 36, "magnetic_order": "none"}, "notes_on_the_results": {"notes": ["The free electrons' plasma energy is 4.39 eV (3.9 across c and 5.3 along c). The plasmon is given for light polarised along c, where the crystal conducts best. With the transitions between bands, the lowest plasmon lies at 7.02 eV, where that polarisation's ε₁ rises through zero and ε₂, with the free electrons' part, is 1.0. By axis, the lowest plasmons are: 7.05 eV across c and 7.02 eV along c.", "For light polarised along c, the ε₂ of the transitions between bands is already over 1 at 0.3 eV, the lowest energy that is looked at, so no onset is given. A clear window, in which it stays under 1 just above the plasmon, is looked for only where the plasmon lies under 5 eV.", "At 633 nm, depending on the polarisation, it reflects 59% across c and 51% along c, a contrast of 8 points.", "The absorption of a small sphere of it in water has no strong, clear peak between 0.5 and 5 eV, but rises to 157 μm² per μm³ by 5 eV. The sphere's plasmon needs ε₁ near −3.5 and a small ε₂."]}, "run_times": {"this_property": ["r²SCAN single point with independent-particle optics (6 atoms, 512 k-points, 97 bands, k·p interpolation between the k-points): 68 s on 4 vCPUs (AMD EPYC)."]}}